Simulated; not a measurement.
{"formula": "C4H5N3", "space_group": "C2/c", "property": "Bader charges", "method": {"name": "r²SCAN+rVV10, with Bader's analysis of the density", "program": "our DFT code", "known_error": "In our tests on over 100 crystals, our DFT code's and VASP's mean charges of an element differed by 0.01 e in the median, and by about 0.3 e at most, in perchlorates, where our DFT code's match a calculation with all the electrons."}, "notes": ["Sites are numbered by element in the order of the structure's list, and are given only where an element's atoms differ by 0.05 e or more.", "A Bader charge is not an oxidation state: in a salt it's usually smaller, and in an alloy it also counts how the atoms share the space.", "Our own script averages the atoms' charges, and gives any maximum of the density on a bond between two like atoms of a non-metal or metalloid to those atoms.", "The remaining notes are on the crystal's structure and ground state.", "In a crystal of molecules, the gap in r²SCAN+rVV10 was typically 35 to 45% narrower than by G₀W₀ in our tests."], "caution": "The crystal's structure or ground state is in some doubt; see the notes after the results.", "structure": {"cell": {"a": 7.455, "b": 10.02, "c": 6.499, "beta": 119.75}, "sites": [["C", "4e", 0, 0.0989, 0.25], ["C", "4e", 0, 0.3688, 0.25], ["C", "8f", 0.1382, 0.2928, 0.2089], ["H", "4e", 0, -0.0093, 0.25], ["H", "8f", 0.1162, 0.4455, 0.7461], ["H", "8f", 0.2503, 0.3422, 0.1739], ["N", "4e", 0, 0.503, 0.25], ["N", "8f", 0.1383, 0.1602, 0.2098]], "relaxed_in": "r²SCAN+rVV10", "starting_structure": "a measured one from the Crystallography Open Database"}, "values": {"mean_charges_e": {"C": 0.71, "H": 0.23, "N": -1.33}, "charges_of_unlike_sites_e": {"C1": 1.13, "C2": 0.57, "C3": 0.58, "H1": 0.06, "H2": 0.48, "H3": 0.07}, "mean_basin_volumes_Å3": {"C": 8.4, "H": 5.0, "N": 15.3}}, "ground_state": {"method": "r²SCAN+rVV10", "program": "our DFT code", "energy_above_hull_meV_per_atom": 179, "magnetic_order": "none"}, "notes_on_the_results": {"notes": ["The remaining notes are on the crystal's structure and ground state.", "Its volume ends 8% smaller than in the measured structure from which it began. The calculation leaves out thermal and zero-point expansion.", "Learned potentials relaxed some other structures of this formula and put them higher, and DFT didn't calculate them, so one may still be lower."]}, "run_times": {"this_property": ["Our DFT code, r²SCAN+rVV10 single point with Bader charges (24 atoms, 200 k-points): 9 s on 16 vCPUs (AMD EPYC)."]}}